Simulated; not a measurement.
{"reaction": "SnBr → Sn + Br", "what": "Loss of Br from tin monobromide as a radical, in the gas", "about": "Each species is calculated as one uncharged molecule in vacuum, in its lowest form found, whatever its form in a real solid, liquid or vapour. Molecules are chosen to fill series, and some have never been made.", "series": ["Loss of Br from MBr as a radical, in the gas", "Loss of X from SnX as a radical, in the gas", "Loss of Br from SnBrₙ as a radical, in the gas"], "method": {"program": "The DFT code, in Gaussian basis sets, with all electrons and scalar relativity (X2C).", "structures": "Shapes, conformers and spins were searched with the learned potential OrbMol-v2. The lowest few of each spin were then relaxed in PBE0-D3(BJ), which also gave the harmonic vibrations. That used x2c-TZVPPall on C and H, and the energies' basis on other atoms.", "energies": "Single points on those structures, each with a search for lower electronic states, in x2c-TZVPPall (quadruple zeta from K on) with added diffuse functions, and with no counterpoise correction. Open shells are unrestricted, and so is a singlet where that lowers it. Each species has the spin that is lowest in ωB97M-V, which is the main method. ωB97M(2) is a double hybrid.", "CCSD(T)": "On restricted Hartree–Fock orbitals, in x2c-TZVPPall, plus MP2's change on going to x2c-QZVPPall with added diffuse functions. Hf to Hg instead have cc-pwCVTZ-PP and cc-pwCVQZ-PP, with core potentials. The valence is correlated, with any shells just under it, and the rest is frozen. It isn't extrapolated to a complete basis.", "thermal_terms": "An ideal gas at 1 bar, of rigid rotors with PBE0-D3(BJ)'s unscaled harmonic vibrations. The entropy of modes under about 100 cm⁻¹ is damped by Grimme's formula. Only one conformer counts, so entropies and free energies of floppy molecules are rough. All the methods share these terms, and the spin–orbit shift.", "charges_and_bond_orders": "Intrinsic charges and spin populations come from the DFT code's own form of intrinsic atomic orbitals, and bond orders are Wiberg–Mayer indices in similar orbitals.", "spin_orbit_coupling": "Only degenerate radicals' first-order lowering is counted, from their PBE0 orbitals, or for a free atom from the DFT code's built-in PBE atom."}, "check_against_measurements": "On 36 measured main-group bond enthalpies (nearly all to H, halogens or alkyls, and none of them to Ga or In), ωB97M-V is off by a mean of 10 kJ/mol (3.1%), and passes the marks that were set beforehand. Its changes between like molecules are 18% off, and 40 of the 40 clear ones have the right sign. The other methods' mean errors are PBE0-D3(BJ) 4.7% on 39, r²SCAN-D4 5.4% on 39, ωB97M(2) 3.3%, CCSD(T) 3.3% on 38. Cases that the two ωB97M functionals were probably fitted to don't count for those.", "check_of_the_search": "Of 139 random reactions that were searched again, with 2.5 times the effort and other random starts, 0 of 263 species and 2 of 32 saddles came out over 4 kJ/mol lower. The largest fall in a barrier was 41 kJ/mol (13%). The reaction enthalpies moved by a mean of 0.1 kJ/mol (0.04%). That leaves out 1 whose repeat hadn't ended.", "doubts": ["SnBr has a degenerate ground state, whose spin–orbit lowering (about 14 kJ/mol to first order) is treated only roughly, and may be missed in part or wholly. Every method shares that error.", "Sn has a degenerate ground state, whose spin–orbit lowering (about 31 kJ/mol to first order) is treated only roughly, and may be missed in part or wholly. Every method shares that error."], "products_less_reactants": {"enthalpy_at_298_K_kJ_per_mol": {"ωB97M-V": 303.9, "PBE0-D3(BJ)": 316.1, "r²SCAN-D4": 322.3, "ωB97M(2)": 311.0, "CCSD(T)": 305.6}, "agreement": "The 5 values agree on its sign. They span 18 kJ/mol, or 6% of ωB97M-V's.", "its_parts_kJ_per_mol": {"ωB97M-V electronic energy": 335.0, "spin–orbit shift": -32.1, "PBE0-D3(BJ) zero-point energy": -1.5, "heating to 298 K": 2.4}, "PBE0-D3(BJ)_entropy_at_298_K_J_per_mol_K": 79, "ωB97M-V_Gibbs_energy_at_1_bar_kJ_per_mol": {"298 K": 280, "500 K": 264, "700 K": 247}, "D3(BJ)_dispersion's_part_of_PBE0's_value_kJ_per_mol": 4.0}, "the_broken_bond_in_PBE0-D3(BJ)": {"ligand": "Br", "distances_Å": {"Sn–Br": 2.514}, "bond_order": 1.1, "relaxed_force_constant_N_per_m": 167, "ligand's_intrinsic_charge_e": -0.32, "ligand's_Bader_charge_e": -0.56, "electronic_energy_to_part_the_unrelaxed_fragments_kJ_per_mol": 347, "their_relaxation_afterwards_kJ_per_mol": {"the rest": 0, "the ligand": 0}}, "ceilings_on_the_rate": {"method": "A rough ceiling, as no path was searched: the equilibrium constant, times the rate at which the two products would rejoin if every collision of hard spheres 5 Å across did so, and at most kT/h. A barrier to rejoining, a change of spin or the need to line up makes the real rate lower, perhaps by powers of ten. It's the forward rate alone, in the high-pressure limit, so a small molecule at a reactor's pressure can be far slower, and a surface far faster. The rates aren't checked against measurements, and an error of 10 kJ/mol changes one 8-fold at 300 °C. The methods share their entropies, whose error can be tenfold too, and isn't in the spread.", "200 °C": {"log10_of_the_rate_per_s": {"ωB97M-V": -19.7, "PBE0-D3(BJ)": -21.0, "r²SCAN-D4": -21.7, "ωB97M(2)": -20.4, "CCSD(T)": -19.8}, "spread_across_methods_in_powers_of_ten": 2.0, "in_ωB97M-V": {"set_by": "the products' parting", "ΔH_kJ_per_mol": 305, "log10_of_the_prefactor_of_exp(−ΔH/RT)_per_s": 14.0}}, "300 °C": {"log10_of_the_rate_per_s": {"ωB97M-V": -13.8, "PBE0-D3(BJ)": -14.9, "r²SCAN-D4": -15.5, "ωB97M(2)": -14.5, "CCSD(T)": -14.0}, "spread_across_methods_in_powers_of_ten": 1.7, "in_ωB97M-V": {"set_by": "the products' parting", "ΔH_kJ_per_mol": 306, "log10_of_the_prefactor_of_exp(−ΔH/RT)_per_s": 14.1}}, "400 °C": {"log10_of_the_rate_per_s": {"ωB97M-V": -9.7, "PBE0-D3(BJ)": -10.7, "r²SCAN-D4": -11.1, "ωB97M(2)": -10.3, "CCSD(T)": -9.8}, "spread_across_methods_in_powers_of_ten": 1.4, "in_ωB97M-V": {"set_by": "the products' parting", "ΔH_kJ_per_mol": 307, "log10_of_the_prefactor_of_exp(−ΔH/RT)_per_s": 14.1}}}, "species": [{"species": "SnBr", "name": "tin monobromide", "formula": "BrSn", "spin": "doublet", "⟨S²⟩_in_ωB97M-V": 0.753, "spins_tried": ["doublet", "quartet"], "starts_relaxed": {"by the learned potential": 18, "by DFT, until clearly higher": 2}, "in_PBE0-D3(BJ)": {"bonds_to_the_centre": [{"ligand": "Br", "count": 1, "distances_Å": {"Sn–Br": 2.514}, "bond_order": 1.1, "relaxed_force_constant_N_per_m": 167, "ligand's_intrinsic_charge_e": -0.32}], "centre's_charge_e": {"intrinsic": 0.32, "Bader": 0.56}, "centre's_intrinsic_spin_population": 0.97, "dipole_moment_D": 2.39, "highest_filled_level_eV": -5.0, "orbital_gap_eV": 1.8, "zero_point_energy_kJ_per_mol": 1.5, "entropy_at_298_K_J_per_mol_K": 265, "strongest_harmonic_infrared_bands_[cm⁻¹,km/mol]": [[243, 34]], "atoms_Å": "Sn 0.000 0.000 0.000; Br -0.222 -2.490 0.266"}}, {"species": "Sn", "name": "tin atom", "formula": "Sn", "spin": "triplet", "⟨S²⟩_in_ωB97M-V": 2.003, "spins_tried": ["singlet", "triplet"], "electronic_energies_of_other_low_spins_over_this_one_kJ_per_mol": {"broken-symmetry singlet (a mixture of spins, with ⟨S²⟩ = 1.01 in ωB97M-V)": {"ωB97M-V": 21.4, "PBE0-D3(BJ)": 25.5, "r²SCAN-D4": 20.5, "ωB97M(2)": 26.9}}, "in_PBE0-D3(BJ)": {"centre's_intrinsic_spin_population": 2.0, "dipole_moment_D": 0.0, "highest_filled_level_eV": -5.04, "orbital_gap_eV": 1.82, "zero_point_energy_kJ_per_mol": 0.0, "entropy_at_298_K_J_per_mol_K": 168, "atoms_Å": "Sn 0.000 0.000 0.000"}}, {"species": "Br", "name": "bromine atom", "formula": "Br", "smiles": "[Br]", "spin": "doublet", "⟨S²⟩_in_ωB97M-V": 0.752}], "run_times": ["search over shapes, conformers and spins, with the learned potential OrbMol-v2 (2 atoms): 12 s on 4 vCPUs (AMD EPYC).", "PBE0-D3(BJ) relaxations and vibrations, in the DFT code, 3 runs (1 to 2 atoms): 7 to 95 s each on 4 vCPUs (AMD EPYC, Intel Xeon).", "single points in four functionals, with PBE0's charges and bond orders, in the DFT code, 4 runs (1 to 2 atoms): 11 to 39 s each on 4 vCPUs (AMD EPYC, Intel Xeon).", "PBE0 single points without and with spin–orbit coupling, in the DFT code, 3 runs (1 to 2 atoms): 3 to 11 s each on 4 vCPUs (AMD EPYC).", "CCSD(T) in a triple-zeta basis, and MP2 in a quadruple-zeta one, in the DFT code, 3 runs (1 to 2 atoms): 4 to 15 s each on 4 vCPUs (AMD EPYC).", "PBE0-D3(BJ) single points of the two unrelaxed fragments, in the DFT code (1 atoms): 4 s on 4 vCPUs (AMD EPYC)."]}